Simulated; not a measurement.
{"formula": "Sr3LaIn2", "space_group": "Pmc2_1", "property": "relaxed structure and formation energy", "method": {"name": "r²SCAN", "program": "dft", "known_error": "On alloys and other crystals with few anions or none in our tests, it missed measured formation enthalpies by 0.05 eV per atom and volumes by 1.5% on average. Its competing phases and elements may have used any of our builds. Put on one zero, their energies agreed within 0.13 meV per atom in nine of ten, but about one magnetic run in fifty ended in another state."}, "notes": ["A learned potential took the relaxation's first steps, and DFT finished it. No distortion of lower symmetry was looked for, except any that an order of spins or orbitals brings, so the crystal may be unstable against one.", "The hull is built from a list of measured and predicted phases of these elements, in the same method. Most of those were relaxed by a learned potential and then loosely by DFT, which in a few left the potential's cell as it was.", "The states at the Fermi level are averaged over about 0.1 eV.", "A label such as Sr1 counts that element's sites, in the structure's order.", "The formation energy is relative to fcc Sr (ferromagnetic in r²SCAN, unlike the real metal; the moments lower that metal by about 8 meV per Sr atom), double hcp La and tetragonal In.", "Our list of phases has no other structure of this formula, so none was compared."], "caution": "Some of these results are doubtful; see the notes after them.", "values": {"formation_energy_eV_per_atom": -0.42, "energy_above_hull_meV_per_atom": 45, "cohesive_energy_eV_per_atom": 2.77, "band_gap_eV": 0.0, "states_at_fermi_level_per_eV_per_atom": 1.1, "unenhanced_sommerfeld_coefficient_mJ_per_K2_per_mol_of_atoms": 2.6, "density_g_per_cm3": 4.68, "volume_Å3_per_atom": 37.31, "magnetic_order": "ferromagnetic", "kind_of_order_is_decided_in_this_method": false, "net_moment_μB_per_formula_unit": 0.22, "dimensions_of_bonding": 3, "is_polar": true, "nearest_neighbours_Å": {"Sr–In": 3.32, "La–In": 3.39}, "neighbours": {"Sr1": "5 In (3 at 3.51 and 2 at 4.05 Å) and 8 Sr at 3.84 to 4.11 Å", "Sr2": "5 In (4 at 3.32 to 3.48 and 1 at 4.25 Å), 4 La (2 at 3.86 and 2 at 4.01 Å) and 4 Sr (1 at 3.87, 1 at 4.11 and 2 at 4.12 Å)", "Sr3": "5 In (4 at 3.46 to 3.50 and 1 at 4.22 Å), 6 Sr (2 at 3.84, 2 at 4.02 and 2 at 4.12 Å) and 2 La at 3.88 and 4.12 Å", "La": "5 In (1 at 3.39, 2 at 3.47 and 2 at 3.96 Å), 6 Sr at 3.86 to 4.12 Å and 2 La at 4.02 Å", "In1": "6 Sr (5 at 3.32 to 3.51 and 1 at 4.25 Å) and 4 La (2 at 3.47 and 2 at 3.96 Å)", "In2": "1 La at 3.39 Å and 9 Sr (6 at 3.41 to 3.51 and 3 at 4.05 to 4.22 Å)"}, "lowest_mixture_of_other_formulas": [{"formula": "SrLaIn", "space_group": "Pnma", "share_of_atoms": 0.5, "formation_energy_eV_per_atom": -0.5, "structure_is_from": "OQMD"}, {"formula": "Sr28In11", "space_group": "Imm2", "share_of_atoms": 0.283, "formation_energy_eV_per_atom": -0.388, "structure_is_from": "the Materials Project"}, {"formula": "Sr3In2", "space_group": "C2/c", "share_of_atoms": 0.217, "formation_energy_eV_per_atom": -0.484, "structure_is_by_analogy": true}], "energy_above_that_mixture_meV_per_atom": 45}, "structure": {"cell": {"a": 5.582, "b": 10.442, "c": 7.682}, "sites": [["Sr", "2a", 0, 0.0586, 0], ["Sr", "2a", 0, 0.321, 0.3558], ["Sr", "2b", 0.5, 0.1772, 0.6978], ["La", "2b", 0.5, 0.4434, 0.0509], ["In", "2a", 0, 0.363, 0.8053], ["In", "2b", 0.5, 0.1519, 0.2458]], "relaxed_in": "r²SCAN", "before_relaxation": {"source": "a calculated one from the Alexandria database", "space_group": "Pmc2_1", "cell": {"a": 5.619, "b": 10.517, "c": 7.558}, "sites": [["Sr", "2a", 0, 0.055, 0], ["Sr", "2a", 0, 0.3201, 0.3549], ["Sr", "2b", 0.5, 0.1798, 0.7035], ["La", "2b", 0.5, 0.4468, 0.0556], ["In", "2a", 0, 0.364, 0.8154], ["In", "2b", 0.5, 0.1511, 0.2418]]}}, "notes_on_the_results": {"notes": ["The magnetic order is undecided, since no order with opposed spins was tried. DFT often gives a metal weak moments that the real one lacks, so this one's may not be real."]}, "run_times": {"relaxation_and_ground_state": ["The learned potential PET-MAD, first guess at the structure, which DFT may not use (12 atoms): 11 s on 4 vCPUs (AMD EPYC).", "r²SCAN single point, 4 runs (12 atoms): from 24 s (80 k-points, light settings) to 86 s (80 k-points, spin-polarised, light settings) on 4 vCPUs, summing to 3.8 min.", "r²SCAN relaxation, 2 runs (12 atoms, spin-polarised): 90 s (96 k-points, 5 steps) and 1.7 min (210 k-points, 2 steps) on 16 vCPUs (AMD EPYC).", "r²SCAN single point with band energies (12 atoms, 210 k-points, bands at 116 k-points, spin-polarised): 3.0 min on 16 vCPUs (Intel Xeon).", "Together these used 1.9 vCPU-hours."]}}